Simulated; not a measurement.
{"formula": "C3H5N", "space_group": "Pnma", "property": "Bader charges", "method": {"name": "r²SCAN+rVV10, with Bader's analysis of the density", "program": "our DFT code", "known_error": "In our tests on over 100 crystals, our DFT code's and VASP's mean charges of an element differed by 0.01 e in the median, and by about 0.3 e at most, in perchlorates, where our DFT code's match a calculation with all the electrons."}, "notes": ["Sites are numbered by element in the order of the structure's list, and are given only where an element's atoms differ by 0.05 e or more.", "A Bader charge is not an oxidation state: in a salt it's usually smaller, and in an alloy it also counts how the atoms share the space.", "Our own script averages the atoms' charges, and gives any maximum of the density on a bond between two like atoms of a non-metal or metalloid to those atoms.", "The remaining notes are on the crystal's structure and ground state.", "In a crystal of molecules, the gap in r²SCAN+rVV10 was typically 35 to 45% narrower than by G₀W₀ in our tests."], "values": {"mean_charges_e": {"C": 0.35, "H": 0.06, "N": -1.34}, "charges_of_unlike_sites_e": {"C1": -0.01, "C2": 0.94, "C3": 0.11, "H1": 0.05, "H2": 0.02, "H3": 0.1}, "mean_basin_volumes_Å3": {"C": 9.5, "H": 6.4, "N": 21.8}}, "structure": {"cell": {"a": 7.252, "b": 6.33, "c": 7.159}, "sites": [["C", "4c", 0.1131, 0.25, 0.1514], ["C", "4c", 0.2239, 0.25, 0.8223], ["C", "4c", 0.2772, 0.25, 0.0173], ["H", "4c", 0.1642, 0.25, 0.2947], ["H", "8d", 0.0276, 0.11, 0.1318], ["H", "8d", 0.1365, 0.6108, 0.5403], ["N", "4c", 0.1806, 0.25, 0.667]], "relaxed_in": "r²SCAN+rVV10", "starting_structure": "a measured one from the Crystallography Open Database"}, "ground_state": {"method": "r²SCAN+rVV10", "program": "our DFT code", "energy_above_hull_meV_per_atom": 175, "magnetic_order": "none"}, "notes_on_the_results": {"notes": ["The remaining notes are on the crystal's structure and ground state.", "Its volume ends 9% smaller than in the measured structure from which it began. The calculation leaves out thermal and zero-point expansion."]}, "run_times": {"this_property": ["Our DFT code, r²SCAN+rVV10 single point with Bader charges (36 atoms, 120 k-points): 9 s on 16 vCPUs (Intel Xeon)."]}}